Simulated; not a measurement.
{"formula": "Na5TcO6", "space_group": "C2/m", "property": "orbital make-up of the electronic states", "method": {"name": "r²SCAN, with Löwdin's projections of the states", "program": "our DFT code", "known_error": "In our tests on 61 crystals, our DFT code and VASP agreed within 0.05 eV on a centre and 1 point on a share nine times in ten, but another choice of orbitals often changes a share by 10 to 60% of itself, and typically moves a centre by 0.1 eV, or by 0.3 for an early metal's d and 0.7 for a metal's p."}, "notes": ["Our DFT code projects the states on free atoms' orbitals, made orthogonal by Löwdin's method, and our own script averages over energy, so counts and shares are approximate.", "A shell's centre is the mean energy of the middle 80% of its filled states, over all its element's atoms, and its marks are the means around their 10% and 90% points. Its count includes its share of the bonds, so a formally empty shell has one too.", "What a shell has below the lowest energy that is counted, as in the 2s bands of N, O and F, is left out, so its count can be short.", "Energies are from the valence-band top, and states are counted down to −12 eV. A shell may have gaps between its marks, so its centre is a mean and needn't be a level. Weight in a distant band can pull a mark far out, and the centre too.", "The shares of the highest filled and the lowest empty state are means over any states that are degenerate with them. Those within 0.3 eV can differ, since a flatter band nearby can outweigh that state.", "The rest of the states lies in shells that aren't named, such as most elements' outer s, or in no orbital, as between the atoms. Most metals' empty p shells aren't projected on, so their neighbours' counts and shares take in part of that weight.", "The remaining notes are on the crystal's structure and ground state.", "The gap in r²SCAN is typically 20 to 30% too narrow, by our tests."], "values": {"filled_shells": {"Tc 4d": {"electrons_per_atom": 4.2, "centre_eV": -4.4, "lower_mark_eV": -4.7, "upper_mark_eV": -4.1}, "O 2p": {"electrons_per_atom": 5.0, "centre_eV": -1.55, "lower_mark_eV": -4.4, "upper_mark_eV": -0.1}}, "shares_within_0.3_eV_of_the_valence_band_top_percent": {"O 2p": 99, "the rest": 1}, "shares_within_0.3_eV_of_the_conduction_band_bottom_percent": {"Tc 4d": 53, "O 2p": 40, "the rest": 7}, "shares_of_the_highest_filled_state_percent": {"O 2p": 98, "the rest": 1}, "shares_of_the_lowest_empty_state_percent": {"Tc 4d": 56, "O 2p": 35, "the rest": 9}}, "structure": {"cell": {"a": 5.623, "b": 9.654, "c": 5.55, "beta": 110.57}, "sites": [["Na", "2a", 0, 0, 0], ["Na", "4g", 0, 0.3273, 0], ["Na", "4h", 0, 0.1666, 0.5], ["Tc", "2d", 0, 0.5, 0.5], ["O", "4i", 0.2966, 0, 0.7049], ["O", "8j", 0.2095, 0.361, 0.714]], "relaxed_in": "r²SCAN", "starting_structure": "a calculated one from the Alexandria database"}, "ground_state": {"method": "r²SCAN", "program": "our DFT code", "energy_above_hull_meV_per_atom": 0, "magnetic_order": "none"}, "run_times": {"this_property": ["Our DFT code, r²SCAN single point with density of states (12 atoms, 180 k-points, 1,584-point k-mesh for the density of states): 18 s on 16 vCPUs (Intel Xeon)."]}}